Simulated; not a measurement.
{"formula": "Ba2ZnMoO6", "space_group": "Fm-3m", "property": "Seebeck coefficient against doping and temperature", "of": {"carriers": "electrons"}, "method": {"name": "Boltzmann equation at a constant relaxation time, on r²SCAN's bands with spin–orbit coupling", "program": "The DFT code and BoltzTraP2 26.3.1"}, "notes": ["BoltzTraP2 interpolated the bands from 145 k-points that symmetry leaves distinct, and misses further points near the edges by about 2 meV.", "Each mass is that of one parabolic band with as many electrons and the same conductivity or Seebeck coefficient.", "While one sign of carrier conducts, the coefficient depends on how the relaxation time changes with energy, and not on its length. The second set of values has scattering in proportion to the density of states, which in doped crystals missed measurements by more, nearly always falling short, and sometimes had the wrong sign.", "Doping only moves the Fermi level in the static crystal's bands, which is crude at 10²¹ per cm³. Phonon drag and polarons are left out, and whether the crystal can be so doped or so heated isn't calculated.", "The remaining notes are on the crystal's structure and ground state.", "The gap in r²SCAN is typically 20 to 30% too narrow, by our tests."], "caution": "Some of these results are doubtful; see the notes after them.", "values": {"net_doping_per_cm3": [1e+18, 1e+19, 1e+20, 1e+21], "seebeck_coefficient_microvolt_per_K": {"300 K": [-654, -456, -262, -100], "600 K": [-742, -544, -346, -159], "900 K": [-785, -587, -389, -194]}, "seebeck_coefficient_with_scattering_by_density_of_states_microvolt_per_K": {"300 K": [-598, -401, -210, -61], "600 K": [-686, -488, -292, -109], "900 K": [-733, -535, -337, -145]}, "conductivity_over_relaxation_time_1e18_per_ohm_m_s": {"300 K": [0.017, 0.17, 1.7, 16], "600 K": [0.015, 0.15, 1.5, 14], "900 K": [0.012, 0.12, 1.2, 11]}, "fermi_level_above_the_conduction_band_bottom_eV": {"300 K": [-0.13, -0.07, -0.01, 0.09], "600 K": [-0.32, -0.2, -0.08, 0.06], "900 K": [-0.54, -0.36, -0.18, 0.02]}, "conductivity_mass_in_electron_masses": {"300 K": [1.7, 1.7, 1.7, 1.8], "600 K": [1.9, 1.9, 1.9, 2.1], "900 K": [2.4, 2.4, 2.4, 2.6]}, "seebeck_mass_in_electron_masses": {"300 K": [3.5, 3.5, 3.5, 3.6], "600 K": [3.4, 3.4, 3.4, 3.3], "900 K": [3.2, 3.2, 3.2, 3.0]}, "highest_power_factor_over_relaxation_time_1e10_W_per_m_K2_s": {"300 K": 16, "600 K": 34, "900 K": 41}, "doping_at_that_power_factor_per_cm3": {"300 K": 5e+20, "600 K": 9e+20, "900 K": 1e+21}, "seebeck_coefficient_at_that_power_factor_microvolt_per_K": {"300 K": -137, "600 K": -168, "900 K": -194}, "gap_of_these_bands_eV": 2.56}, "structure": {"cell": {"a": 8.111}, "sites": [["Ba", "8c", 0.25, 0.25, 0.25], ["Zn", "4a", 0, 0, 0], ["Mo", "4b", 0.5, 0.5, 0.5], ["O", "24e", 0.2626, 0, 0]], "relaxed_in": "r²SCAN", "starting_structure": "a calculated one from the Materials Cloud three-dimensional crystals database, as copied in the data set Massive Atomic Diversity"}, "ground_state": {"method": "r²SCAN", "program": "dft", "energy_above_hull_meV_per_atom": 0, "magnetic_order": "none"}, "notes_on_the_results": {"notes": ["The bands have a gap of 2.56 eV, against a gap of 2.58 eV without spin–orbit coupling.", "Within 0.3 eV of their bottom, the conduction bands have minima at X (3 valleys). Valleys with a barrier of under 15 meV between them count as one.", "The highest power factor is sought among the dopings of 10¹⁷ to 10²¹ per cm³ that give the coefficient the carriers' own sign, and leave the Fermi level within 0.5 eV of the gap. At 900 K it is still rising at one of those limits."], "on_the_method": {"known_error": "In our only tests with gaps over 1 eV in r²SCAN, on three oxides and TiCoSb, whose gaps reach 2.2 eV, it fell short of all 14 measured coefficients, typically by a third."}}, "run_times": {"this_property": ["r²SCAN+SOC single point with band energies (10 atoms, 4×4×4 k-mesh, bands at 20 k-points): 16 s on 4 vCPUs (AMD EPYC).", "r²SCAN+SOC single point with band energies, 2 runs (10 atoms, 4×4×4 k-mesh): 11 s (bands at 59 k-points) and 14 s (bands at 106 k-points) on 16 vCPUs (AMD EPYC).", "BoltzTraP2, band interpolation and Boltzmann transport (10 atoms, 11 bands, 145 irreducible k-points): 7 s on 4 vCPUs (Intel Xeon).", "BoltzTraP2, band interpolation and search for valleys (10 atoms, 11 bands, 145 irreducible k-points): 3 s on 4 vCPUs (Intel Xeon).", "Together these used 8.4 vCPU-minutes."]}}